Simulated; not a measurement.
{"formula": "Sc3Zn2Al3", "space_group": "Cmcm", "property": "relaxed structure and formation energy", "method": {"name": "r²SCAN", "program": "dft", "known_error": "On alloys and other crystals with few anions or none in our tests, it missed measured formation enthalpies by 0.05 eV per atom and volumes by 1.5% on average. Its competing phases and elements may have used any of our builds. Put on one zero, their energies agreed within 0.13 meV per atom in nine of ten, but about one magnetic run in fifty ended in another state."}, "notes": ["A learned potential took the relaxation's first steps, and DFT finished it. No distortion of lower symmetry was looked for, except any that an order of spins or orbitals brings, so the crystal may be unstable against one.", "The hull is built from a list of measured and predicted phases of these elements, in the same method. Most of those were relaxed by a learned potential and then loosely by DFT, which in a few left the potential's cell as it was.", "In our tests the cohesive energies of 22 transition metals missed by 0.4 eV per atom on average, and a compound carries its elements' errors in proportion.", "The states at the Fermi level are averaged over about 0.1 eV.", "A label such as Sc1 counts that element's sites, in the structure's order.", "The formation energy is relative to hcp Sc (ferromagnetic in r²SCAN, unlike the real metal; the moments lower that metal by about 40 meV per Sc atom), hcp Zn and fcc Al.", "Our list of phases has no other structure of this formula, so none was compared."], "caution": "Some of these results are doubtful; see the notes after them.", "structure": {"cell": {"a": 4.227, "b": 10.1, "c": 13.974}, "sites": [["Sc", "4c", 0, 0.1527, 0.25], ["Sc", "8f", 0, 0.418, 0.1113], ["Zn", "8f", 0, 0.2889, 0.6053], ["Al", "4c", 0, 0.8638, 0.25], ["Al", "8f", 0, 0.1163, 0.0412]], "relaxed_in": "r²SCAN", "before_relaxation": {"source": "a calculated one from the Alexandria database", "space_group": "Cmcm", "cell": {"a": 4.253, "b": 10.143, "c": 14.015}, "sites": [["Sc", "4c", 0, 0.1569, 0.25], ["Sc", "8f", 0, 0.4188, 0.1108], ["Zn", "8f", 0, 0.2872, 0.6058], ["Al", "4c", 0, 0.8699, 0.25], ["Al", "8f", 0, 0.1146, 0.0427]]}}, "values": {"formation_energy_eV_per_atom": -0.44, "energy_above_hull_meV_per_atom": 47, "cohesive_energy_eV_per_atom": 3.66, "band_gap_eV": 0.0, "states_at_fermi_level_per_eV_per_atom": 0.52, "unenhanced_sommerfeld_coefficient_mJ_per_K2_per_mol_of_atoms": 1.24, "density_g_per_cm3": 3.86, "volume_Å3_per_atom": 18.64, "magnetic_order": "ferromagnetic", "kind_of_order_is_decided_in_this_method": false, "net_moment_μB_per_formula_unit": 0.77, "dimensions_of_bonding": 3, "is_polar": false, "nearest_neighbours_Å": {"Zn–Al": 2.49, "Sc–Al": 2.92}, "neighbours": {"Sc1": "5 Al (1 at 2.92, 2 at 2.94 and 2 at 3.00 Å), 4 Zn at 2.98 Å and 2 Sc at 3.31 Å", "Sc2": "7 Al at 2.92 to 3.20 Å, 4 Zn (1 at 2.96, 2 at 2.97 and 1 at 3.30 Å) and 2 Sc at 3.31 and 3.52 Å", "Zn": "4 Al (2 at 2.49, 1 at 2.54 and 1 at 2.69 Å) and 6 Sc at 2.96 to 3.30 Å", "Al1": "2 Zn at 2.54 Å (105° apart) and 7 Sc (5 at 2.92 and 2 at 3.00 Å)", "Al2": "3 Zn (2 at 2.49 and 1 at 2.69 Å), 1 Al at 2.62 Å and 6 Sc at 2.94 to 3.20 Å"}, "shortest_distances_of_other_pairs_Å": {"Zn–Zn": 3.71}, "lowest_mixture_of_other_formulas": [{"formula": "ScZnAl", "space_group": "P6_3mc", "share_of_atoms": 0.688, "formation_energy_eV_per_atom": -0.489, "structure_is_from": "our own calculations"}, {"formula": "Sc6ZnAl5", "space_group": "Cmmm", "share_of_atoms": 0.25, "formation_energy_eV_per_atom": -0.469, "structure_is_from": "Alexandria"}, {"formula": "ScAl2", "space_group": "Fd-3m", "share_of_atoms": 0.062, "formation_energy_eV_per_atom": -0.53, "structure_is_from": "the Materials Project"}], "energy_above_that_mixture_meV_per_atom": 47}, "notes_on_the_results": {"notes": ["The magnetic order is undecided, since a rougher run with opposed spins, which are slight within the atomic spheres, ended near or below parallel spins and wasn't followed up. DFT often gives a metal weak moments that the real one lacks, so this one's may not be real."]}, "run_times": {"relaxation_and_ground_state": ["The learned potential PET-MAD, first guess at the structure, which DFT may not use (16 atoms): 11 s on 4 vCPUs (AMD EPYC).", "r²SCAN single point, 2 runs (16 atoms): 12 s (120 k-points, light settings) and 20 s (40 k-points, spin-polarised) on 4 vCPUs (AMD EPYC).", "r²SCAN single point, 10 runs: from 11 s (16 atoms, 120 k-points, spin-polarised, light settings) to 39 s (32 atoms, 60 k-points, spin-polarised, light settings) on 16 vCPUs (AMD EPYC), summing to 3.6 min.", "r²SCAN relaxation, 2 runs (16 atoms, 180 k-points, 5 steps): 13 s and 35 s (spin-polarised) on 16 vCPUs (AMD EPYC).", "r²SCAN single point with band energies (16 atoms, 324 k-points, bands at 147 k-points, spin-polarised): 49 s on 16 vCPUs (AMD EPYC).", "Together these used 87 vCPU-minutes."]}}